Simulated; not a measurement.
{"formula": "La2ZnPdO6", "space_group": "P2_1/c", "property": "point defect", "of": {"defect": "interstitial H"}, "method": {"name": "HSE06 supercell at one k-point, with the atoms held where r²SCAN left them after a search in PBEsol, and corrected for its size", "program": "VASP 6.6.1, with our DFT code for the band gap and the permittivities, and pydefect 0.10.1 for the correction"}, "notes": ["Charges from +1 to −1 were calculated, in a supercell of 80 atoms whose images lie 11.2 Å apart. There, at one mean-value k-point, away from Γ, VASP relaxed twelve defect structures with PBEsol, and then, with r²SCAN, the best at each charge that the defect held. A relaxation stops, often at its first step in the second functional, once it is predicted to gain under 4 meV more in the first or 8 meV in the second, and that gain is counted. One that runs out of steps may have up to 50 meV left. The size correction (after Kumagai and Oba) uses a static permittivity of 22 to 23 by axis.", "Only its likeliest places were calculated, so a lower one may have been missed. Only the nearest neighbours are listed, so longer bonds may be left out.", "The remaining notes are on the crystal's structure and ground state.", "The gap of an oxide of Zn, Cd, In or tetravalent Sn in r²SCAN is often half the real one."], "caution": "Some of these results are doubtful; see the notes after them.", "values": {"host_band_gap_eV": 2.94, "stable_charges": [1, 0, -1], "transition_levels": [{"charges": "+1/0", "above_valence_band_eV": 2.07, "below_conduction_band_eV": 0.86}, {"charges": "0/-1", "above_valence_band_eV": 2.58, "below_conduction_band_eV": 0.36}]}, "structure": {"cell": {"a": 5.583, "b": 5.652, "c": 9.673, "beta": 125.22}, "sites": [["La", "4e", 0.2594, 0.0451, 0.7496], ["Zn", "2a", 0, 0, 0], ["Pd", "2d", 0.5, 0, 0.5], ["O", "4e", 0.169, 0.0186, 0.253], ["O", "4e", 0.2573, 0.7064, 0.0448], ["O", "4e", 0.3409, 0.213, 0.0456]], "relaxed_in": "r²SCAN", "starting_structure": "a calculated one from the Alexandria database"}, "ground_state": {"method": "r²SCAN", "program": "our DFT code", "energy_above_hull_meV_per_atom": 0, "magnetic_order": "none"}, "notes_on_the_results": {"notes": ["VASP then ran HSE06 on three of the defect's structures and on the perfect cell, with the atoms held. Those are the states that were stable in r²SCAN or might become so, and the hybrid hasn't tested any other charge. The valence-band top is the perfect cell's highest level, moved by r²SCAN's step from its k-point to the true top, and the gap of 2.9 eV is HSE06's by our DFT code.", "As the Fermi level rises through the gap, the defect's charge goes from +1 to 0, then −1. (+1/0) lies 2.07 eV above the valence-band top and 0.86 eV below the conduction-band bottom. (0/−1) lies 2.58 eV above the valence-band top and 0.36 eV below the conduction-band bottom.", "Counting from the valence-band top, the study from r²SCAN's energies, in the same gap, has (+1/0) at 2.35 eV; (0/−1) at 2.77 eV.", "At a charge of +1, it has 1 O at 0.97 Å. At a charge of 0, with one unpaired electron and 61% of the atoms' spin on one Pd, it has 1 O at 0.98 Å. At a charge of −1, it has 1 O at 1.00 Å.", "Not every starting structure settled in the search for a distortion that traps an electron at a charge of +1, so a lower state at a charge of 0 may have been missed.", "In the study in r²SCAN, the last electron at a charge of −1 is bound hardly more deeply, if at all, than one that traps itself in the perfect crystal, which gains perhaps 0.21 eV with its self-interaction avoided. So it may belong or pass to the host, and that charge may not be stable. In such a compound of Pd, HSE06's gap may be too wide as well as too narrow, and the levels' depths err with it."], "on_the_method": {"known_error": "This sort of defect wasn't checked systematically, but donors' levels deeper than 0.1 eV were 0.3 eV from measured ones on average, and anion vacancies' 0.5 eV."}}, "run_times": {"this_property": ["Our DFT code, r²SCAN single point (20 atoms, 36 k-points): 16 s on 4 vCPUs (Intel Xeon).", "Our DFT code, HSE06 single point (20 atoms, 32 k-points): 1.9 min on 16 vCPUs (Intel Xeon).", "Our DFT code, r²SCAN single point with band energies (20 atoms, 72 k-points, bands at 4 k-points): 24 s on 4 vCPUs (Intel Xeon).", "Our DFT code, r²SCAN DFPT Γ-point phonons, permittivity and Born charges with their ground state (20 atoms, 75 k-points, further k-points of its own for the field's response): 82 s on 16 vCPUs (Intel Xeon).", "pydefect, finite-size charge corrections, 18 runs: 1 to 3 s each on 4 vCPUs, summing to 38 s.", "Its runs, timed or not, include those on the perfect crystal, and the semilocal search for the defect's structures."]}}